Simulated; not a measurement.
{"title": "A matched pair for the selective deposition of HfO₂: Hf(MeCp)₂Me₂, with no inhibitor, on oxidised W and on SiO₂", "precursor": "Hf(MeCp)₂Me₂ [dimethylbis(methylcyclopentadienyl)hafnium]", "series": ["Selective deposition: Hf(MeCp)₂Me₂ [dimethylbis(methylcyclopentadienyl)hafnium], with no inhibitor, on two surfaces. The first is each member in turn, and the second is amorphous SiO₂ with 4.1 OH per nm²", "Selective deposition: each precursor, with no inhibitor, on two surfaces. The first is amorphous WO₃ with 4.1 OH per nm² (a model of tungsten's native oxide), and the second is amorphous SiO₂ with 4.1 OH per nm²"], "method": "Plane-wave PAW DFT, on periodic slabs. Learned potentials quenched any glass and proposed the poses and paths, and r²SCAN+rVV10 refined the lowest, so it gives the structures, bond lengths and charges. The other functionals' energies are single points on those structures, with hybrids only where the slab has a gap. A lower pose or path may exist, and only a few sorts of first reaction were searched.", "known_errors": "Such calculations failed our test of whether they predict a measured selectivity. A kinetic rule, which we fixed beforehand, turned their energies into a call of growth on one surface, on the other, or with no selectivity. It was right for 22 of 50 published cases (44%), where always saying “no selectivity” is right for 25. Of the 25 selective cases it got 6 and had 3 backwards, and it called 9 of the other 25 selective. Where all the functionals agreed it was right for 19 of 38. On 24 further cases it got 11, as does that same guess. This tests the slabs, the energies and that rule together, and says nothing of any one energy's accuracy. The simpler comparisons of rates that are given here weren't tested themselves, and neither they nor the methods' agreement should be read as a forecast of whether or where a film grows. Each surface is one small, ideal patch, which is taken to stay as it is. A rate is that of the most reactive site that was found, however scarce, so a face with few such sites can seem as reactive as one with many. Steps, grain boundaries, dirt, later reactions, the precursor's decomposition in the gas and the growth of nuclei are left out, so a ratio of first steps' rates isn't a film's selectivity. This method's transition states missed our check against measurements: r²SCAN+rVV10 put 18 of 19, mostly of small molecules on silicon and metals, lower against the gas than experiments do, and was off by 0.38 eV on average (76% of their mean size, or 3.7 decades in a rate at 250 °C), and rev-vdW-DF2 by 0.30 eV (59%). A second check judged r²SCAN+rVV10's mean errors by pass marks that we fixed beforehand. Its measurements are mostly of small molecules, and its desorptions mostly of weakly bound ones, near 200 K. The 55 free-energy barriers to desorption from metals were 22% off, mostly too high, which passes, but is no better than guessing one value for all (rev-vdW-DF2 was 30% off, mostly too low, and misses). Without Au and Ag r²SCAN+rVV10's error is 32%, which would miss. The 31 on bare oxides and graphite were 18% off, which passes (rev-vdW-DF2 was 29% off, and misses). The 20 prefactors of desorption were 1.5 decades off, mostly too high, which only just passes, but is no better than guessing one value for all. The 16 free-energy barriers to a first reaction on metals were 26% off, mostly too low, which misses (rev-vdW-DF2 was 26% off, mostly too low, and misses). The 14 free-energy barriers to a layer's decomposition on metals were 51% off, mostly too high, which misses, and is no better than guessing one value for all (rev-vdW-DF2 was 50% off, and misses). The worst was four times too high, in a perfect layer that left its fragments no free site, and 3 more layers gave no value. The 10 chances that a precursor reacts at a collision were 4.2 decades off, too high in 8, which misses, and is no better than guessing one value for all (rev-vdW-DF2 was 4.0 decades off, too high in 8, and misses). About half of those references are our estimates from the dose that saturates a face, whereas the calculation is for its best site. The 12 chances that H₂ or CH₄ reacts at a collision with a metal were 1.6 decades off, too high in 12, which passes (rev-vdW-DF2 was 1.0 decades off, too high in 10, and passes). The 43 full layers' densities were 27% off, which misses. On metals the outcome was right for 42 of 43 molecules that react on heating, and 18 of 27 that leave whole, which misses. Another 5 of its slowest cases hadn't ended. No rate was checked for a precursor of Mo, Ru or Hf, on a native oxide, or for any precursor on a layer. The SiO₂ slab isn't in its lowest form. The values here count from the slab as it was prepared, unless they say otherwise.", "definitions": "Energies are electronic ones, in eV, with no zero-point term. A binding energy, a top and a reaction energy count from the surface and the molecule apart, and are negative where they lie lower. A reaction's top is its highest saddle, or what stands in for one, and its products may lie higher still. Its barrier is that top above the whole molecule's bound state, as it's given. No barrier was searched between that state and the gas or a path's start, so the desorption barrier is taken as the binding's size. A reaction's values are those of the site where its path was followed, and its product may lie lower at another. A table of the fastest reaction's rates takes each method's own fastest at each temperature. A star marks what is bound to the surface, and ·H a molecule or ligand that has taken up a hydrogen.", "rates": {"about": "Rates are by transition-state theory, from each named method's energies on r²SCAN+rVV10's structures, with a value for each temperature. The spread is the range of the methods' logarithms. rev-vdW-DF2 and optB88-vdW are close kin, so their agreement shows little. Gases are ideal, with their translation, rigid rotation, symmetry number and spin. Calculated vibrations are r²SCAN+rVV10's harmonic ones, of the whole molecule and of the surface's light atoms that it engages. A small imaginary one counts as real, and any under 50 cm⁻¹ is raised to that. Estimated vibrations come from a rule of ours, which turns a gas's rigid motions into soft vibrations and is fitted to calculated ones, so their prefactors are only typical ones. On 919 calculated states, most of them outside that fit, it misses the free energy's thermal part by 12% on average (about 13-fold in a rate at 280 °C), and by far more with bulky ligands, so it's shifted to match a like calculated state where there is one. Every site is taken to cover 0.2 nm², to match the calculated one, to ignore its neighbours and to trap each molecule that strikes it while it's empty. Desorption follows from that by detailed balance. “At once” marks a constant over kT/h, about 10¹³ s⁻¹, where this theory fails and no spread is given. A reaction's rate is how fast an unreacted site is converted for good, if that were its only reaction. A product can fall back until its by-product leaves, or until a further step uses it up, which is assumed to take a second. Only the time that a site spends unreacted is counted, so a rate can exceed that step's. The rate includes the wait for a molecule, so it can't exceed the collisions, and methods that all reach that limit may still differ on the barrier. Tunnelling, other conformers and a weakly bound molecule's free gliding are left out, so the spread isn't the whole error. These are single steps on an ideal face, and not rates of growth.", "celsius": [150, 250, 350], "pressures_Pa": {"precursor": 10}}, "surfaces": {"oxidised W": {"is": "amorphous WO₃ with 4.1 OH per nm² (a model of tungsten's native oxide)", "note": "This is one patch of 1.5 nm² of one glass, whose sites differ from each other and from other patches'. All of its W is W(VI), where a real native oxide has lower oxides and the metal beneath it, which can take or give electrons.", "slab's_band_edges_from_the_vacuum_eV": {"r²SCAN+rVV10": {"highest_filled": -8.19, "lowest_empty": -5.36}, "HSE06-D3(BJ)": {"highest_filled": -8.97, "lowest_empty": -5.14}}}, "SiO₂": {"is": "amorphous SiO₂ with 4.1 OH per nm²", "note": "This is one patch of 1.5 nm² of one glass, whose sites differ from each other and from other patches'. It has strained small rings, and hollows about 5 Å deep.", "slab's_band_edges_from_the_vacuum_eV": {"r²SCAN+rVV10": {"highest_filled": -8.15, "lowest_empty": -1.93}, "HSE06-D3(BJ)": {"highest_filled": -9.09, "lowest_empty": -1.75}}}}, "comparison": {"about": "These are calculated steps on ideal slabs, and no forecast of whether or where a film grows, even where the methods agree. A rule that we built on such steps called 22 of 50 published cases of selective deposition rightly (44%), where always saying “no selectivity” gets 25. What follows comes from the same states as the rates above. The precursor's uptake is how often an empty site gains it for at least a second. Where the bound molecule stays that long, every collision is assumed to count, less any that a calculated saddle before that state turns back. Otherwise it's the collisions times the chance of its likeliest reaction that leaves its central atom there. It has a range where a product can fall back or carry that atom off, or where the whole molecule, if it ignored its neighbours, would fill most sites but leaves within a second, as the further step that uses that state up takes a second or no time. Where r²SCAN+rVV10 has a by-product leave within that second, its calculated exit is the further step, and gives no range.", "log10_of_the_precursor's_uptake_on_oxidised W_over_that_on_SiO₂": {"r²SCAN+rVV10": [0.7, 1.6, 1.9], "rev-vdW-DF2": [1.3, 1.8, 1.7], "optB88-vdW": [0.0, 0.1, 0.4], "HSE06-D3(BJ)": [0.2, 1.1, 1.8], "spread": [1.3, 1.7, 1.5]}, "at_250_C": "By r²SCAN+rVV10, on oxidised W the precursor is taken up by reacting (O–H* + Hf(MeCp)₂Me₂ → O–Hf(MeCp)₂Me* + CH₄), at about 10^4 s⁻¹. On SiO₂ the precursor is taken up by reacting (O–H* + Hf(MeCp)₂Me₂ → O–Hf(MeCp)₂Me* + CH₄), at about 10^2 s⁻¹. Its calculated uptake is at least tenfold faster on oxidised W by r²SCAN+rVV10, rev-vdW-DF2 and HSE06-D3(BJ), but within tenfold on the two by optB88-vdW. It's over 1 s⁻¹ on both by all 4 methods."}, "run_times": {"about": "Measured hours of all the calculations that this pair draws on, most of which other records share. A card is a GPU.", "programs": ["dft", "dft", "PET-MAD-S 1.6.0", "dft-python", "simple-dftd3 1.7"], "r²SCAN+rVV10": {"core_hours": 368.4, "card_hours": 0.21}, "rev-vdW-DF2": {"core_hours": 8.4}, "optB88-vdW": {"core_hours": 8.94}, "HSE06-D3(BJ)": {"core_hours": 37.14, "card_hours": 0.06}, "ωB97M-V": {"core_hours": 52.46, "card_hours": 0.14}, "searches, and other runs": {"core_hours": 282.08, "card_hours": 0.2}}}